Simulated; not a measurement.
{"formula": "NaMg4P3", "space_group": "R-3m", "property": "spin–orbit splittings at the band edges", "method": {"name": "r²SCAN with spin–orbit coupling", "program": "dft", "known_error": "In our tests on 11 semiconductors with no atom heavier than tellurium, r²SCAN's split-off energies were typically 5% under the measured ones (in Carrier and Wei, arXiv:cond-mat/0403409), while its gaps are usually too narrow, and its spin splittings have had only one test against measurement (Sakano et al., arXiv:1205.3005)."}, "notes": ["The bands, and so the gap, were made self-consistent with spin–orbit coupling, with no atom moved.", "The crystal has an inversion, which with time reversal keeps every level twofold, so no band's spins are split.", "Coordinates of k are in the reciprocal axes of the conventional cell.", "The remaining notes are on the crystal's structure and ground state.", "The gap in r²SCAN is typically 20 to 30% too narrow, by our tests."], "values": {"r²SCAN_gap_without_the_coupling_eV": 1.73, "r²SCAN_gap_with_the_coupling_eV": 1.71, "valence_top_at": "Γ", "conduction_bottom_at": "zone-boundary point k = (0, 0.5, 1)", "valence_spin_splitting_meV": 0, "valence_spin_splitting_coefficient_α_eV_Å": 0, "conduction_spin_splitting_meV": 0, "conduction_spin_splitting_coefficient_α_eV_Å": 0}, "structure": {"cell": {"a": 4.257, "c": 32.704}, "sites": [["Na", "3a", 0, 0, 0], ["Mg", "6c", 0, 0, 0.1996], ["Mg", "6c", 0, 0, 0.4045], ["P", "3b", 0, 0, 0.5], ["P", "6c", 0, 0, 0.2754]], "relaxed_in": "r²SCAN", "starting_structure": "a calculated one, made by putting other elements into a structure from the Materials Project or the Crystallography Open Database and relaxing it with the learned potential PET-OMat"}, "ground_state": {"method": "r²SCAN", "program": "dft", "energy_above_hull_meV_per_atom": 35, "magnetic_order": "none"}, "notes_on_the_results": {"notes": ["Without the coupling, neither edge is a threefold level that lies clear of the other bands, so no split-off energy is given."]}, "run_times": {"this_property": ["r²SCAN+SOC single point with band energies (8 atoms, 64 k-points, with a search for the band edges over many further k-points): 8 s on 16 vCPUs (Intel Xeon)."]}}